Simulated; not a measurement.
{"formula": "Sc2Ga2Sn", "space_group": "P4/mbm", "property": "plasma frequency and Fermi velocity", "method": {"name": "r²SCAN", "program": "The DFT code and BoltzTraP2 26.3.1", "known_error": "In our tests on 28 metals, its plasma frequencies missed the measured ones by 13% in the median and were mostly too high, most of all in the magnets Fe and FeSn, at 1.7 and 2.6 times the measured."}, "notes": ["BoltzTraP2 interpolated the bands from 693 irreducible k-points. The sums over the Fermi surface are at 300 K, without spin–orbit coupling. The plasma frequency is Drude's, unscreened. All electrons are taken to have one mean free path λ, which isn't calculated. Correlations that make electrons heavier are left out."], "values": {"plasma_frequency_eV": 3.07, "rms_fermi_velocity_1e5_m_per_s": 4.45, "resistivity_times_mean_free_path_1e-16_ohm_m2": 25.3, "lowest_plasma_frequency_eV": 3.02, "highest_plasma_frequency_eV": 3.1, "resistivity_times_mean_free_path_along_best_axis_1e-16_ohm_m2": 22.3, "resistivity_times_mean_free_path_along_worst_axis_1e-16_ohm_m2": 27.2}, "structure": {"cell": {"a": 6.951, "c": 4.11}, "sites": [["Sc", "4g", 0.1724, 0.6724, 0], ["Ga", "4h", 0.3761, 0.8761, 0.5], ["Sn", "2b", 0, 0, 0.5]], "relaxed_in": "r²SCAN", "starting_structure": "a calculated one from the Alexandria database"}, "ground_state": {"method": "r²SCAN", "program": "dft", "energy_above_hull_meV_per_atom": 35, "magnetic_order": "none"}, "notes_on_the_results": {"notes": ["The plasma frequency is 3.10 eV in the ab plane and 3.02 along c, with a root mean square of 3.07. On their own k-mesh, these sums have 0.36 states per eV and atom at the Fermi level.", "The resistivity times λ is 27.2 × 10⁻¹⁶ Ω m² in the ab plane and 22.3 along c, with a harmonic mean of 25.3."]}, "run_times": {"this_property": ["r²SCAN single point with band energies (10 atoms, 216 k-points, bands at 48 k-points): 18 s on 4 vCPUs (AMD EPYC).", "r²SCAN single point with band energies, 6 runs (10 atoms, 216 k-points): from 9 s (bands at 115 k-points) to 20 s (bands at 693 k-points) on 16 vCPUs (AMD EPYC), summing to 85 s.", "BoltzTraP2, band interpolation and Boltzmann transport, 4 runs (10 atoms, 7 bands): from 4 s (48 irreducible k-points) to 7 s (693 irreducible k-points) on 4 vCPUs (AMD EPYC), summing to 20 s.", "Together these used 25 vCPU-minutes."]}}